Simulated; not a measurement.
{"formula": "Fe2NbAl", "space_group": "Fm-3m", "property": "lattice thermal conductivity", "of": {"temperature_K": 600}, "method": {"name": "the phonons' Boltzmann equation with three-phonon, four-phonon and isotope scattering, and wave-like tunnelling between branches, on forces from r²SCAN", "program": "The DFT code, phono3py 4.13 and FourPhonon 1.3, with our own scripts for the force constants", "known_error": "In our test of r²SCAN near 300 K on 44 crystals that are bonded in three dimensions, it lay typically 13% above single crystals' measured values and 50% above polycrystals', and one in ten was off by a factor of 2."}, "notes": ["The conductivity is a mean over directions, for the perfect lattice as it is at 0 K, whether or not that survives to this temperature.", "The force constants were fitted to the forces in 72 randomly displaced supercells, with Born charges found by perturbation theory with r²SCAN.", "The strongest bonds set the cubic forces' share, which says little of a loosely held atom.", "The carriers' medians are weighted by the heat that each mode carries, and that of the free path needn't be the product of the other two. These medians follow whichever modes still carry the heat, so more scattering can raise them.", "Branches are counted from the lowest at each wavevector.", "The phonons' mesh has 3,375 wavevectors, and a listed mode's share of the heat is that of all its equivalent wavevectors together. The modes nearest Γ also stand for the longer waves that the mesh misses, so their shares, and those of the lowest frequencies, depend on the mesh.", "The grains' walls are taken to scatter every phonon.", "The crystal is taken as perfectly ordered, and any mixing of its elements on one kind of site, as in a solid solution, would usually lower the conductivity, and greatly if their masses differ widely.", "Wavevectors q are in the reciprocal axes of the conventional cell.", "The remaining notes are on the crystal's structure and ground state.", "r²SCAN puts the magnetic metals Cr, Fe and Co too low in energy beside many of their compounds, so one that has been made can seem unstable, most of all where that element is among its competing phases.", "In an intermetallic compound, boride, carbide or silicide of a transition metal, the gap in r²SCAN can be too wide as well as too narrow."], "structure": {"cell": {"a": 5.875}, "sites": [["Fe", "8c", 0.25, 0.25, 0.25], ["Nb", "4a", 0, 0, 0], ["Al", "4b", 0.5, 0.5, 0.5]], "relaxed_in": "r²SCAN", "starting_structure": "a calculated one from the Open Quantum Materials Database"}, "values": {"conductivity_W_per_m_K": 24, "isotopically_pure_conductivity_W_per_m_K": 25, "conductivity_in_100_nm_grains_W_per_m_K": 17, "frequency_below_which_heat_is_carried_in_100_nm_grains_cm-1": {"50%": 167, "90%": 283}, "percent_of_heat_by_the_lowest_three_branches_in_100_nm_grains": 69, "lattice_thermal_diffusivity_mm2_per_s": 7.6, "isochoric_heat_capacity_MJ_per_m3_K": 3.16, "heat_carriers": {"median_free_path_nm": 27, "median_speed_km_per_s": 3.6, "median_lifetime_ps": 9.1, "percent_of_heat_capacity_that_carries_half_the_heat": 4.0}, "frequency_below_which_heat_is_carried_cm-1": {"50%": 156, "90%": 279}, "percent_of_heat_by_frequency_cm-1": {"0 to 50": 9, "50 to 100": 19, "100 to 150": 19, "150 to 200": 23, "200 to 250": 11, "250 to 300": 17, "over 300": 3}, "percent_of_heat_by_branch": {"1": 22, "2": 22, "3": 31, "4": 2, "5": 2, "6": 4, "7 to 12": 17}, "modes_that_carry_the_most_heat": [{"branch": 3, "at": "q = (1/15, 1/15, 1/15)", "equivalent_wavevectors": 8, "frequency_cm-1": 49, "speed_km_per_s": 7.4, "lifetime_ps": 32, "percent_of_heat": 2.5}, {"branch": 3, "at": "q = (2/15, 0, 0)", "equivalent_wavevectors": 6, "frequency_cm-1": 55, "speed_km_per_s": 7.2, "lifetime_ps": 42, "percent_of_heat": 2.2}, {"branch": 3, "at": "q = (2/15, 2/15, 0)", "equivalent_wavevectors": 12, "frequency_cm-1": 79, "speed_km_per_s": 7.2, "lifetime_ps": 22, "percent_of_heat": 2.0}, {"branch": 3, "at": "q = (1/5, 1/15, 1/15)", "equivalent_wavevectors": 24, "frequency_cm-1": 91, "speed_km_per_s": 7.0, "lifetime_ps": 12, "percent_of_heat": 1.9}, {"branch": 2, "at": "q = (1/15, 1/15, 1/15)", "equivalent_wavevectors": 8, "frequency_cm-1": 29, "speed_km_per_s": 4.4, "lifetime_ps": 66, "percent_of_heat": 1.9}, {"branch": 1, "at": "q = (1/15, 1/15, 1/15)", "equivalent_wavevectors": 8, "frequency_cm-1": 29, "speed_km_per_s": 4.4, "lifetime_ps": 66, "percent_of_heat": 1.9}, {"branch": 3, "at": "q = (1/3, 1/5, 1/15)", "equivalent_wavevectors": 48, "frequency_cm-1": 156, "speed_km_per_s": 5.9, "lifetime_ps": 8.8, "percent_of_heat": 1.8}, {"branch": 3, "at": "q = (4/15, 2/15, 2/15)", "equivalent_wavevectors": 24, "frequency_cm-1": 132, "speed_km_per_s": 6.4, "lifetime_ps": 10, "percent_of_heat": 1.2}], "heat_capacity_weighted_anharmonic_linewidth_percent_of_frequency": 0.45, "cubic_forces_at_classical_thermal_displacements_percent_of_harmonic": 13, "four_phonon_percent_of_heat_carrying_phonons_scattering": 10, "tunnelling_percent_of_conductivity": 0}, "ground_state": {"method": "r²SCAN", "program": "dft", "energy_above_hull_meV_per_atom": 18, "magnetic_order": "none"}, "notes_on_the_results": {"notes": ["The conductivity would be 16% higher without four-phonon scattering, and 4% lower in the relaxation-time approximation.", "Our own correction for the longest sound waves, which phono3py's mesh samples poorly, gives 5% of the conductivity.", "By the fitted force constants, the lowest optical mode at Γ is 245 cm⁻¹, with 56% of its kinetic energy on Nb and 44% on Fe; and the lowest mode of the waves that double the cell, at L, is 168 cm⁻¹, moving the atoms mostly across the wavevector, with 65% of its kinetic energy on Nb and 35% on Fe. A mode can be low because its atoms are heavy, so these shares needn't show which atom is held most loosely.", "A separate calculation of its harmonic spectrum, by frozen waves, found no imaginary mode at its own wavevectors."]}, "run_times": {"this_property": ["Drawing of randomly displaced supercells: 1 s on 4 vCPUs (AMD EPYC).", "r²SCAN single point, 72 runs: from 11 s (16 atoms, 3×3×3 k-mesh) to 35 s (32 atoms, 18 k-points) on 4 vCPUs (AMD EPYC), summing to 26 min.", "r²SCAN single point, 4 runs (32 atoms): from 13 s (36 k-points) to 23 s (48 k-points) on 16 vCPUs (AMD EPYC), summing to 71 s.", "r²SCAN DFPT permittivity and Born charges with their ground state (4 atoms, 9×9×9 k-mesh, 13×13×13 k-mesh for the density and further k-points of its own for the field's response): 24 s on 4 vCPUs (AMD EPYC).", "phono3py and FourPhonon, phonon Boltzmann transport with three-phonon scattering and randomly sampled four-phonon processes, after a fit of force constants to given forces (4 atoms, 3,375 three-phonon q-points): 2.0 min on 16 vCPUs (AMD EPYC).", "Together these used 2.6 vCPU-hours."]}}